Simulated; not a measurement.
{"formula": "CaB12H12", "space_group": "C2/c", "property": "band gap under pressure", "method": {"name": "r²SCAN, from cells of slightly less and more volume with the shape and atoms relaxed, at 0 K", "program": "dft", "known_error": "In our tests of r²SCAN on nine mostly stiff crystals without moments, the gap's dE/d ln V was on average 1.0 eV from the measured one and its dE/dP 7 meV per GPa, though a soft crystal's error per GPa can be many times that."}, "notes": ["The remaining notes are on the crystal's structure and ground state.", "The gap in r²SCAN is typically 20 to 30% too narrow, by our tests."], "caution": "Some of these results are doubtful; see the notes after them.", "values": {"gap_slope_with_pressure_meV_per_GPa": 116, "gap_slope_with_log_volume_eV": -2.48, "least_direct_gap_slope_with_log_volume_eV": -2.59, "hydrostatic_bulk_modulus_GPa": 21.4}, "structure": {"cell": {"a": 6.923, "b": 12.484, "c": 10.692, "beta": 90.61}, "sites": [["Ca", "4e", 0, 0.1703, 0.25], ["B", "8f", 0.0371, 0.163, 0.9066], ["B", "8f", 0.083, 0.0486, 0.8133], ["B", "8f", 0.0837, 0.2783, 0.8137], ["B", "8f", 0.1558, 0.2337, 0.6639], ["B", "8f", 0.1586, 0.0917, 0.6622], ["B", "8f", 0.2306, 0.163, 0.7995], ["H", "8f", 0.0679, 0.1628, 0.0167], ["H", "8f", 0.1055, 0.3378, 0.1625], ["H", "8f", 0.1448, 0.3599, 0.8573], ["H", "8f", 0.1481, 0.0309, 0.3612], ["H", "8f", 0.2297, 0.4575, 0.3987], ["H", "8f", 0.2347, 0.2155, 0.3988]], "relaxed_in": "r²SCAN", "starting_structure": "a calculated one from the Materials Project"}, "ground_state": {"method": "r²SCAN", "program": "dft", "energy_above_hull_meV_per_atom": 0, "band_gap_eV": 5.53, "magnetic_order": "none"}, "notes_on_the_results": {"notes": ["With 2% less and more volume (steps of 0.02 in ln V), and the shape and atoms relaxed, the pressure changes by +0.46 and −0.39 GPa, which is a bulk modulus of 21.4 GPa. Each 1% of volume changes a by 0.19%, b by 0.23% and c by 0.58%, and the angles too.", "The r²SCAN gap changes by +49 meV when squeezed and by −50 meV when stretched, so dE/d ln V is −2.48 eV and dE/dP is 115.9 meV per GPa.", "The least direct gap changes by +52 meV when squeezed and by −52 meV when stretched, so its dE/d ln V is −2.59 eV and its dE/dP is 121.3 meV per GPa.", "In this method a strain lowers the structure's energy, so it is mechanically unstable, and these results are for it with its symmetry kept."]}, "run_times": {"this_property": ["r²SCAN relaxation in a fixed cell, 9 runs (50 atoms, 81 k-points): from 11 s (1 step) to 36 s (4 steps) on 16 vCPUs (AMD EPYC), summing to 3.1 min.", "r²SCAN single point with band energies, 3 runs (50 atoms, 24 k-points, bands at 36 k-points): 11 to 12 s each on 16 vCPUs (AMD EPYC), summing to 34 s.", "Together these used 58 vCPU-minutes."]}}